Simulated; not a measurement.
{"material": "amorphous SiO₂/largely crystalline HfO₂ with an oxide layer of 50% Hg and 50% Lu", "family": "dipole layers between amorphous silica and largely crystalline hafnia", "design": {"dopant": "Lu", "codopant": "Hg", "share": 50}, "added_cations_1e14_per_cm2": {"Hg": 3.63, "Lu": 3.63}, "method": "Learned potentials made this structure. NEP89 quenched the two films, and PET-MAD relaxed them, and then, with every mass set to 25 u, melted the middle of the stack at 5000 K, held it at 3200 K for 4.5 ps, cooled it to 1400 K in 9 ps and then to 100 K, and relaxed it. r²SCAN at 500 eV (PAW, Γ point, dipole correction) then relaxed it for up to 12 steps, towards 0.12 eV/Å. Atoms tagged 0 stayed where the potentials put them, and those tagged 2 moved as one body. The undoped stacks' and crystalline oxides' values were calculated beforehand in the DFT code, with the same PAW files. A threshold shift is the vacuum step of a blank, which is the same stack with a layer of HfO₂, less this stack's.", "check_against_measurements": "This method missed its check: for six elements, differences between mean shifts were 0.32 V off, where 0.25 was allowed and predicting no change gives 0.44. That supports a large change's direction, and not its size. The other quantities are unchecked. No measured shift was compared for Hg. No measured shift was compared for Lu.", "limits": "There is no silicon channel, gate metal or fixed charge, and the layer was put at the interface by hand. The potentials have no explicit long-range electrostatics. PET-MAD's energies favour large dipoles more than r²SCAN's do, so it probably exaggerates differences between layers. The slab's free faces can set its gap. The melt's height is fixed by an assumed volume for each oxide, which the added thickness mostly repeats.", "note": "This is one small glass. Its step scatters from glass to glass by 0.6 to 1.2 V, depending on the layer, so only the mean of many is a prediction. A state's shares are as the DFT code divides it among the atoms, and another division would give other shares.", "zero_of_the_shifts": "The blank only adds HfO₂ to HfO₂, which should shift nothing, yet its vacuum step lies 0.26 ± 0.05 V from that of the stack with no layer, for an unknown cause. So the zero of these shifts is unsure by about that much, and those from the blank were mostly more negative than the measured ones.", "r2SCAN": {"vacuum_step_hafnia_less_silica_eV": -2.511, "slab_gap_eV": 2.397, "highest_filled_state_shares": {"O": 0.94, "Si": 0.03, "Hf": 0.0, "Hg": 0.0, "Lu": 0.03}, "lowest_empty_state_shares": {"O": 0.49, "Si": 0.0, "Hf": 0.12, "Hg": 0.38, "Lu": 0.0}, "threshold_shift_V": 0.65, "largest_force_left_eV_per_angstrom": 0.062, "dopants": {"Hg": {"effective_coordination_number": 3.18, "oxygen_bond_angstrom": 2.152, "share_of_its_oxygens_on_Si": 0.57, "share_of_its_oxygens_on_Hf": 0.5}, "Lu": {"effective_coordination_number": 5.07, "oxygen_bond_angstrom": 2.201, "share_of_its_oxygens_on_Si": 0.72, "share_of_its_oxygens_on_Hf": 0.28}}, "Si_O_Si_bridges": 39, "oxygens_on_one_Si": 18, "O_O_bonds": 0}, "structure_from_the_learned_potentials": {"cell_angstrom": [10.5, 10.5, 29.0], "elements": "O O O O Si O Si O O O O O Si O O Si Si Si O Si Si O O O Si O Si O O Si O O O Si O O O O O Si Si O O Si O O O O O Si Si O O O O O O Si Si O Si O O O Si Si O O Si O O Si O Hf Hf O O O O O O O O O O O O Hf O O Hf Hf O O O Hf Hf O O Hf O Hf Hf O Hf Hf Hf Hf O O Hf O Hf O O O O O O O O O O Hf O O O O Hf Hf Hf Hf O O O O Hf O Hf O O Hf O O Hg O O O O O O Hg Hg O O Lu O O Hg Lu Lu Lu", "tags": "010011110010000101000110111100010010000011101100100010111111000110101101212112222211122112221222111211121121112222121111211121222112122222212111111111111111111111", "positions_angstrom": [[7.958, 3.794, 7.712], [6.145, 8.736, 10.204], [5.118, 6.359, 5.412], [9.864, 5.05, 6.162], [2.965, 9.575, 9.655], [8.015, 1.541, 15.316], [10.188, 7.655, 14.443], [5.169, 2.624, 13.558], [9.252, 0.925, 7.864], [0.346, 1.408, 5.731], [3.482, 5.904, 9.823], [6.62, 9.999, 7.726], [1.799, 3.466, 8.675], [5.679, 4.941, 7.501], [5.818, 0.955, 5.553], [1.045, 0.264, 11.331], [1.825, 1.175, 6.408], [5.88, 9.006, 11.801], [1.164, 7.209, 6.619], [4.845, 2.131, 6.104], [5.746, 4.946, 5.868], [5.835, 4.015, 9.719], [3.192, 4.011, 14.261], [1.703, 10.051, 6.414], [9.195, 6.122, 16.964], [6.24, 7.649, 12.64], [9.149, 5.912, 11.989], [8.025, 4.726, 12.262], [5.318, 7.782, 7.742], [0.31, 5.913, 7.193], [3.46, 8.271, 6.067], [3.339, 3.511, 9.12], [8.858, 8.914, 8.893], [5.643, 9.071, 8.675], [3.051, 8.313, 10.701], [2.117, 8.838, 8.493], [7.311, 4.863, 5.404], [4.976, 3.59, 5.352], [1.847, 2.175, 7.696], [2.095, 8.552, 6.894], [9.716, 7.534, 9.496], [0.444, 1.563, 12.126], [8.524, 1.203, 10.252], [9.296, 1.217, 6.234], [5.217, 5.409, 13.409], [0.709, 3.141, 9.796], [4.357, 10.012, 8.993], [9.771, 6.56, 8.219], [8.817, 6.85, 10.681], [6.4, 3.652, 8.185], [5.002, 7.804, 6.142], [8.697, 2.614, 5.658], [1.396, 9.855, 12.628], [8.28, 0.032, 5.685], [0.024, 10.177, 10.208], [9.379, 7.114, 15.734], [0.795, 7.241, 10.058], [9.182, 0.077, 9.292], [4.404, 4.009, 13.149], [9.355, 6.986, 13.198], [6.719, 10.214, 6.089], [3.318, 1.574, 5.83], [5.481, 2.404, 7.614], [8.533, 4.666, 16.594], [5.542, 6.932, 13.971], [8.514, 4.124, 6.216], [2.4, 0.377, 10.416], [6.064, 8.851, 5.464], [4.244, 4.431, 10.056], [6.78, 10.27, 12.408], [1.253, 4.799, 7.926], [2.319, 6.828, 10.547], [6.361, 2.536, 21.824], [6.943, 0.684, 16.72], [7.826, 2.533, 23.217], [4.658, 0.766, 19.817], [10.289, 2.974, 17.876], [1.108, 6.036, 21.827], [1.108, 9.54, 21.824], [1.111, 2.539, 21.834], [9.084, 9.549, 21.626], [3.872, 7.79, 23.583], [8.066, 6.921, 17.907], [1.224, 7.245, 14.418], [2.705, 4.946, 19.036], [6.678, 4.281, 23.646], [3.835, 9.55, 21.628], [9.478, 2.707, 16.023], [5.158, 1.102, 16.084], [3.87, 4.288, 23.594], [5.248, 7.784, 22.118], [7.831, 6.033, 23.216], [5.522, 5.982, 17.758], [1.433, 7.788, 23.636], [9.086, 2.537, 21.635], [5.242, 0.786, 22.116], [3.903, 2.651, 19.5], [6.487, 9.558, 15.506], [0.122, 5.977, 17.694], [10.492, 0.789, 22.119], [4.741, 3.127, 17.716], [4.295, 6.138, 19.351], [3.632, 9.456, 19.271], [6.684, 7.784, 23.642], [1.076, 6.008, 19.386], [3.947, 2.648, 15.723], [7.831, 9.538, 23.213], [1.153, 1.323, 17.976], [4.737, 8.705, 17.841], [0.1, 3.034, 14.483], [2.58, 6.036, 23.213], [6.358, 9.535, 21.827], [2.579, 2.537, 23.221], [9.118, 4.288, 23.59], [10.439, 4.425, 20.068], [1.427, 0.786, 23.645], [2.078, 2.218, 19.464], [7.784, 4.642, 19.391], [9.96, 7.5, 19.964], [5.112, 4.34, 20.03], [9.118, 0.785, 23.591], [5.949, 7.436, 20.014], [10.074, 1.031, 19.725], [6.457, 4.18, 17.629], [6.675, 0.786, 23.642], [2.089, 10.099, 18.366], [3.869, 0.789, 23.59], [1.43, 4.29, 23.648], [10.496, 7.789, 22.114], [9.119, 2.892, 19.437], [7.852, 6.519, 19.929], [10.494, 4.285, 22.122], [2.329, 6.399, 12.089], [9.085, 6.039, 21.63], [9.123, 7.79, 23.583], [3.838, 6.034, 21.63], [2.58, 9.541, 23.211], [3.836, 2.541, 21.636], [5.243, 4.282, 22.121], [6.087, 3.782, 15.745], [6.359, 6.032, 21.831], [6.362, 8.048, 16.879], [2.755, 7.532, 19.569], [7.488, 9.581, 17.864], [7.273, 4.236, 14.112], [4.0, 4.011, 11.6], [3.12, 1.057, 14.457], [4.458, 9.583, 12.349], [10.051, 9.297, 14.449], [0.028, 0.965, 16.248], [2.35, 2.307, 16.741], [8.421, 9.812, 13.429], [9.168, 9.547, 19.202], [6.536, 6.822, 15.242], [10.422, 4.929, 11.782], [5.112, 0.43, 13.938], [4.245, 7.744, 14.42], [7.622, 2.31, 18.052], [1.265, 4.897, 13.568], [9.679, 2.9, 11.054], [2.717, 8.219, 13.089], [1.044, 0.969, 14.272]]}, "structure_after_r2SCAN": {"cell_angstrom": [10.5, 10.5, 29.0], "elements": "O O O O Si O Si O O O O O Si O O Si Si Si O Si Si O O O Si O Si O O Si O O O Si O O O O O Si Si O O Si O O O O O Si Si O O O O O O Si Si O Si O O O Si Si O O Si O O Si O Hf Hf O O O O O O O O O O O O Hf O O Hf Hf O O O Hf Hf O O Hf O Hf Hf O Hf Hf Hf Hf O O Hf O Hf O O O O O O O O O O Hf O O O O Hf Hf Hf Hf O O O O Hf O Hf O O Hf O O Hg O O O O O O Hg Hg O O Lu O O Hg Lu Lu Lu", "tags": "010011110010000101000110111100010010000011101100100010111111000110101101212112222211122112221222111211121121112222121111211121222112122222212111111111111111111111", "positions_angstrom": [[7.958, 3.794, 7.712], [6.17, 8.739, 10.185], [5.118, 6.359, 5.412], [9.864, 5.05, 6.162], [2.959, 9.6, 9.637], [8.178, 1.641, 15.183], [10.267, 7.754, 14.363], [5.284, 2.714, 13.473], [9.252, 0.925, 7.864], [0.346, 1.408, 5.731], [3.487, 5.945, 9.793], [6.62, 9.999, 7.726], [1.799, 3.466, 8.675], [5.679, 4.941, 7.501], [5.818, 0.955, 5.553], [1.059, 0.296, 11.297], [1.825, 1.175, 6.408], [5.94, 9.06, 11.766], [1.164, 7.209, 6.619], [4.845, 2.131, 6.104], [5.746, 4.946, 5.868], [5.836, 4.026, 9.717], [3.352, 4.144, 14.254], [1.703, 10.051, 6.414], [9.318, 6.249, 16.868], [6.356, 7.735, 12.614], [9.255, 5.935, 11.933], [8.158, 4.712, 12.174], [5.318, 7.782, 7.742], [0.31, 5.913, 7.193], [3.46, 8.271, 6.067], [3.335, 3.532, 9.121], [8.858, 8.914, 8.893], [5.643, 9.071, 8.675], [3.048, 8.354, 10.704], [2.117, 8.838, 8.493], [7.311, 4.863, 5.404], [4.976, 3.59, 5.352], [1.847, 2.175, 7.696], [2.095, 8.552, 6.894], [9.731, 7.55, 9.48], [0.439, 1.582, 12.098], [8.542, 1.203, 10.251], [9.296, 1.217, 6.234], [5.384, 5.466, 13.288], [0.716, 3.116, 9.789], [4.357, 10.012, 8.993], [9.771, 6.56, 8.219], [8.836, 6.879, 10.668], [6.4, 3.652, 8.185], [5.002, 7.804, 6.142], [8.697, 2.614, 5.658], [1.503, 9.93, 12.596], [8.28, 0.032, 5.685], [0.018, 10.155, 10.226], [9.442, 7.292, 15.676], [0.807, 7.262, 10.048], [9.191, 0.076, 9.285], [4.509, 4.098, 13.092], [9.454, 6.988, 13.16], [6.719, 10.214, 6.089], [3.318, 1.574, 5.83], [5.481, 2.404, 7.614], [8.686, 4.783, 16.506], [5.665, 6.974, 13.912], [8.514, 4.124, 6.216], [2.384, 0.424, 10.349], [6.064, 8.851, 5.464], [4.248, 4.469, 10.029], [6.834, 10.354, 12.304], [1.253, 4.799, 7.926], [2.328, 6.861, 10.536], [6.494, 2.675, 21.71], [7.11, 0.782, 16.58], [7.959, 2.673, 23.103], [4.805, 0.901, 19.718], [10.436, 3.102, 17.785], [1.241, 6.176, 21.714], [1.241, 9.68, 21.71], [1.244, 2.679, 21.72], [9.217, 9.689, 21.513], [4.005, 7.929, 23.469], [8.191, 7.014, 17.836], [1.302, 7.359, 14.397], [2.83, 5.091, 18.917], [6.811, 4.421, 23.532], [3.968, 9.69, 21.514], [9.618, 2.815, 15.937], [5.322, 1.224, 15.978], [4.003, 4.427, 23.48], [5.381, 7.924, 22.004], [7.963, 6.172, 23.102], [5.663, 6.1, 17.648], [1.566, 7.928, 23.522], [9.219, 2.676, 21.521], [5.375, 0.926, 22.002], [4.032, 2.774, 19.39], [6.603, 9.653, 15.388], [0.256, 6.117, 17.579], [10.625, 0.929, 22.005], [4.89, 3.258, 17.62], [4.422, 6.272, 19.219], [3.772, 9.581, 19.157], [6.816, 7.924, 23.528], [1.205, 6.148, 19.267], [4.076, 2.752, 15.656], [7.964, 9.677, 23.099], [1.287, 1.444, 17.913], [4.868, 8.824, 17.73], [0.27, 3.141, 14.428], [2.713, 6.176, 23.099], [6.49, 9.675, 21.714], [2.712, 2.677, 23.108], [9.251, 4.428, 23.476], [10.575, 4.566, 19.96], [1.559, 0.926, 23.532], [2.208, 2.353, 19.397], [7.92, 4.752, 19.305], [10.111, 7.641, 19.858], [5.235, 4.479, 19.925], [9.25, 0.925, 23.478], [6.076, 7.57, 19.908], [10.204, 1.147, 19.625], [6.604, 4.295, 17.518], [6.808, 0.926, 23.528], [2.22, 10.211, 18.277], [4.001, 0.929, 23.476], [1.563, 4.43, 23.534], [10.628, 7.929, 22.001], [9.257, 3.018, 19.322], [7.974, 6.628, 19.829], [10.627, 4.425, 22.008], [2.379, 6.446, 12.088], [9.218, 6.178, 21.517], [9.255, 7.93, 23.47], [3.971, 6.174, 21.516], [2.712, 9.68, 23.098], [3.968, 2.681, 21.522], [5.375, 4.422, 22.008], [6.252, 3.89, 15.646], [6.492, 6.172, 21.717], [6.487, 8.146, 16.756], [2.902, 7.672, 19.478], [7.649, 9.676, 17.725], [7.41, 4.251, 14.004], [3.99, 4.077, 11.58], [3.223, 1.17, 14.395], [4.521, 9.613, 12.334], [10.11, 9.394, 14.315], [0.155, 1.073, 16.189], [2.51, 2.404, 16.711], [8.502, 9.911, 13.276], [9.307, 9.654, 19.072], [6.683, 6.881, 15.162], [10.532, 4.978, 11.685], [5.21, 0.539, 13.849], [4.343, 7.717, 14.396], [7.778, 2.42, 17.924], [1.366, 4.941, 13.494], [9.664, 2.94, 11.038], [2.809, 8.271, 13.076], [1.141, 1.023, 14.195]]}, "run_times": ["melt and quench of 2 cells with the learned potential PET-MAD, 64 runs (162 atoms): 2,402 to 5,779 s each on 4 vCPUs (AMD EPYC, Intel Xeon).", "r²SCAN relaxation, 122 runs (162 atoms): 155 to 1,559 s each on 16 vCPUs (AMD EPYC, Intel Xeon).", "HSE06 single point, 3 runs (162 atoms): 502 to 911 s each on 16 vCPUs (AMD EPYC, Intel Xeon)."]}